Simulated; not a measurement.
{"formula": "C32H24Br4N8O10Zn", "space_group": "P-1", "property": "point defect", "of": {"defect": "C vacancy", "site": ["C", "2i", 0.4223, 0.5399, 0.1906]}, "method": {"name": "r²SCAN+rVV10 supercell at one k-point, searched from several starting structures in PBEsol, corrected for its size, and set against HSE06's band edges", "program": "VASP 6.6.1, with our DFT code for the band edges and the permittivity, and pydefect 0.10.1 for the correction"}, "notes": ["Only the nearest neighbours are listed, so longer bonds may be left out.", "The remaining notes are on the crystal's structure and ground state.", "The gap in r²SCAN+rVV10 is typically 20 to 30% too narrow, by our tests."], "caution": "Some of these results are doubtful; see the notes after them.", "values": {"stable_charges": null, "transition_levels": null, "formation_energy_with_fermi_level_at_valence_band_top_eV": null, "formation_energy_with_fermi_level_in_mid_gap_eV": null}, "structure": {"cell": {"a": 7.924, "b": 10.64, "c": 11.462, "alpha": 62.13, "beta": 77, "gamma": 83.96}, "sites": [["Zn", "1a", 0, 0, 0], ["C", "2i", 0.0091, 0.9624, 0.3971], ["C", "2i", 0.014, 0.5666, 0.6845], ["C", "2i", 0.0195, 0.9224, 0.285], ["C", "2i", 0.0986, 0.6738, 0.6869], ["C", "2i", 0.1063, 0.49, 0.6198], ["C", "2i", 0.1404, 0.0649, 0.5038], ["C", "2i", 0.1504, 0.0262, 0.4018], ["C", "2i", 0.1524, 0.2777, 0.9497], ["C", "2i", 0.1671, 0.4575, 0.2522], ["C", "2i", 0.2698, 0.7018, 0.6218], ["C", "2i", 0.2784, 0.527, 0.5581], ["C", "2i", 0.2797, 0.3755, 0.9147], ["C", "2i", 0.3281, 0.1664, 0.8369], ["C", "2i", 0.4223, 0.5399, 0.1906], ["C", "2i", 0.4396, 0.3648, 0.8385], ["C", "2i", 0.4637, 0.259, 0.7967], ["O", "2i", 0.0421, 0.9868, 0.815], ["O", "2i", 0.0888, 0.8064, 0.3012], ["O", "2i", 0.2146, 0.8675, 0.0493], ["O", "2i", 0.261, 0.5567, 0.253], ["O", "2i", 0.2809, 0.7112, 0.915], ["N", "2i", 0.1762, 0.1737, 0.9131], ["N", "2i", 0.2618, 0.3865, 0.1948], ["N", "2i", 0.36, 0.6312, 0.5574], ["N", "2i", 0.4267, 0.4384, 0.1564], ["H", "2i", 0.0308, 0.7336, 0.738], ["H", "2i", 0.0469, 0.4033, 0.6188], ["H", "2i", 0.0274, 0.2811, 0.0104], ["H", "2i", 0.1783, 0.8192, 0.1485], ["H", "2i", 0.2433, 0.7973, 0.0153], ["H", "2i", 0.2557, 0.7929, 0.8353], ["H", "2i", 0.2556, 0.4563, 0.9484], ["H", "2i", 0.3388, 0.7854, 0.6208], ["H", "2i", 0.3551, 0.4685, 0.5082], ["H", "2i", 0.3402, 0.0817, 0.8083], ["H", "2i", 0.3882, 0.6683, 0.8868], ["H", "2i", 0.4154, 0.7525, 0.2642], ["Br", "2i", 0.3226, 0.1608, 0.5111], ["Br", "2i", 0.3529, 0.0552, 0.2683]], "relaxed_in": "r²SCAN+rVV10", "starting_structure": "a measured one from the Crystallography Open Database"}, "ground_state": {"method": "r²SCAN+rVV10", "program": "our DFT code", "energy_above_hull_meV_per_atom": 301, "magnetic_order": "none"}, "notes_on_the_results": {"notes": ["Charges from +2 to −2 were calculated, in a supercell of 158 atoms whose images lie 11.5 Å apart. There, at one mean-value k-point, away from Γ, VASP relaxed 17 defect structures with PBEsol, and then, with r²SCAN+rVV10, the best at each charge that the defect held. A relaxation stops, often at its first step in the second functional, once it is predicted to gain under 4 meV more in the first or 8 meV in the second, and that gain is counted. One that runs out of steps may have up to 50 meV left. The size correction (after Kumagai and Oba) uses a static permittivity of 3.2 to 4.8 by axis. Of three sites it is on the one that is lowest at a charge of 0, by 0.32 and 0.36 eV in PBEsol. Its other charges were started only there, and on another site its levels may differ. Of the 16 sites that C has, only three were calculated.", "The band edges are HSE06's, by our DFT code, 3.3 eV apart. Aligned by the mean electrostatic potential, HSE06's valence-band top lies 0.41 eV below r²SCAN+rVV10's, and its conduction-band bottom 0.38 eV above r²SCAN+rVV10's, whose gap is 2.47 eV with the supercell's settings. Unless it is said below, a deep level stays put while those edges move, so its depth changes by that edge's shift.", "The defect's levels aren't settled, since at a charge of +2, +1, 0, −1 and −2 a run didn't finish or didn't settle.", "The study goes on without counting those runs of the defect, so none of the numbers below is settled. That leaves no calculated state at a charge of +2, +1, −1 and −2, though one there may be stable. It may lie far lower, so any formation energy below may be far too high, and any charge beyond those that were calculated is a guess. The perfect crystal itself may gain by the distortion that one of the defect's states sets off. The states that are counted give no level in the gap.", "At a charge of 0, one O atom nearby moves 1.1 Å, and then has 1 C at 1.22 Å, and one C and one N have formed a bond of 1.44 Å.", "Formation energy, not settled: 1.92 eV with the Fermi level in mid-gap (1.92 eV at the valence-band top and 1.92 eV at the conduction-band bottom), with a chemical potential, counted from the element at 0 K, of 0.00 eV for C, in equilibrium with elemental C, solid CO₂ from the Materials Project, solid NH₄Br from the Materials Project, solid C₃H₃O₃N₃ from the Materials Project and solid NH₄HCO₃ from the Materials Project. By these energies the crystal can't form from Br₂, H₂, N₂ and O₂ at 1000 K and 1 bar (−1.08 eV for Br, −0.71 eV for H, −1.03 eV for N and −1.10 eV for O), so, of the growths that its competing phases allow, the one that needs the least of those gases is taken, whether or not it is the best. These energies put the crystal 301 meV per atom above its competing phases of other formulas, so it is taken as level with them, which narrows the chemical potentials' range or fixes them.", "At a charge of +2, +1, 0, −1 and −2 at least one starting structure didn't settle, or rearranged the whole cell, and is left out.", "The remaining notes are on the crystal's structure and ground state.", "Its volume ends 6% smaller than in the measured structure from which it began. The calculation leaves out thermal and zero-point expansion."], "on_the_method": {"known_error": "This sort of defect wasn't checked systematically, but donors' levels deeper than 0.1 eV were 0.4 eV from measured ones on average, and anion vacancies' 0.6 eV; formation energies were 0.5 eV off for Schottky and Frenkel pairs, nearly all in halides, and a like calculation of neutral oxygen vacancies was 0.8 eV off."}}, "run_times": {"this_property": ["Our DFT code, r²SCAN single point, 2 runs (79 atoms): 13 s (12 k-points) and 40 s (60 k-points) on 16 vCPUs (AMD EPYC).", "Our DFT code, r²SCAN single point with band energies, 3 runs (79 atoms): from 23 s (36 k-points, bands at 4 k-points) to 39 s (12 k-points, bands at 60 k-points) on 16 vCPUs (AMD EPYC), summing to 95 s.", "Our DFT code, HSE06 single point with band energies (79 atoms, 12 k-points, bands at 5 k-points): 7.3 min on 32 vCPUs (AMD EPYC).", "Our DFT code, r²SCAN DFPT Γ-point phonons, permittivity and Born charges with their ground state (79 atoms, 24 k-points, further k-points of its own for the field's response): 6.2 min on 16 vCPUs (AMD EPYC).", "Its runs, timed or not, include those on the perfect crystal, and any on an element, but not those behind its hull of competing phases."]}}